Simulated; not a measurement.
{"material": "amorphous SiO₂/largely crystalline HfO₂ with an oxide layer of 50% Sn and 50% Sr", "family": "dipole layers between amorphous silica and largely crystalline hafnia", "design": {"dopant": "Sr", "codopant": "Sn", "share": 50}, "added_cations_1e14_per_cm2": {"Sn": 3.63, "Sr": 3.63}, "method": "Learned potentials made this structure. NEP89 quenched the two films, and PET-MAD relaxed them, and then, with every mass set to 25 u, melted the middle of the stack at 5000 K, held it at 3200 K for 4.5 ps, cooled it to 1400 K in 9 ps and then to 100 K, and relaxed it. r²SCAN at 500 eV (PAW, Γ point, dipole correction) then relaxed it for up to 12 steps, towards 0.12 eV/Å. Atoms tagged 0 stayed where the potentials put them, and those tagged 2 moved as one body. The undoped stacks' and crystalline oxides' values were calculated beforehand in the DFT code, with the same PAW files. A threshold shift is the vacuum step of a blank, which is the same stack with a layer of HfO₂, less this stack's.", "check_against_measurements": "This method missed its check: for six elements, differences between mean shifts were 0.32 V off, where 0.25 was allowed and predicting no change gives 0.44. That supports a large change's direction, and not its size. The other quantities are unchecked. No measured shift was compared for Sn. Measured with Sr alone, in other stacks: the most negative of five caps of unknown dose (Kirsch et al., Applied Physics Letters, 2008), whose shifts were 0.25 to 0.6 V in size (Sivasubramani et al., VLSI Symposium 2007).", "limits": "There is no silicon channel, gate metal or fixed charge, and the layer was put at the interface by hand. The potentials have no explicit long-range electrostatics. PET-MAD's energies favour large dipoles more than r²SCAN's do, so it probably exaggerates differences between layers. The slab's free faces can set its gap. The melt's height is fixed by an assumed volume for each oxide, which the added thickness mostly repeats.", "note": "This is one small glass. Its step scatters from glass to glass by 0.6 to 1.2 V, depending on the layer, so only the mean of many is a prediction. A state's shares are as the DFT code divides it among the atoms, and another division would give other shares.", "zero_of_the_shifts": "The blank only adds HfO₂ to HfO₂, which should shift nothing, yet its vacuum step lies 0.26 ± 0.05 V from that of the stack with no layer, for an unknown cause. So the zero of these shifts is unsure by about that much, and those from the blank were mostly more negative than the measured ones.", "threshold_shift_of_all_cells_V": {"mean": -0.624, "standard_error": 0.077, "cells": 123, "mean_from_the_stack_with_no_layer": -0.378}, "r2SCAN": {"vacuum_step_hafnia_less_silica_eV": -0.193, "slab_gap_eV": 3.201, "highest_filled_state_shares": {"O": 0.95, "Si": 0.0, "Hf": 0.05, "Sn": 0.0, "Sr": 0.0}, "lowest_empty_state_shares": {"O": 0.61, "Si": 0.05, "Hf": 0.02, "Sn": 0.3, "Sr": 0.02}, "threshold_shift_V": -0.952, "largest_force_left_eV_per_angstrom": 0.091, "dopants": {"Sn": {"effective_coordination_number": 4.64, "oxygen_bond_angstrom": 2.01, "share_of_its_oxygens_on_Si": 0.5, "share_of_its_oxygens_on_Hf": 0.38}, "Sr": {"effective_coordination_number": 4.7, "oxygen_bond_angstrom": 2.516, "share_of_its_oxygens_on_Si": 0.65, "share_of_its_oxygens_on_Hf": 0.35}}, "Si_O_Si_bridges": 42, "oxygens_on_one_Si": 12, "O_O_bonds": 0}, "structure_from_the_learned_potentials": {"cell_angstrom": [10.5, 10.5, 29.0], "elements": "O O O O O O O O O Si O O Si Si O Si Si Si O O O O O O O Si O O O O O Si O O O O O O O O O O Si Si Si O Si O O O Si O O O Si Si O O Si Si Si O Si O Si Si O O Si O Si Si O Hf O O Hf Hf Hf O O Hf Hf O O O O Hf O O O O Hf Hf Hf Hf Hf O O O O Hf Hf O O O Hf O Hf O O O Hf Hf O O Hf O O Hf O Hf O O O Hf Hf O O O O O O Hf O O O O O O O O O O Sn O Sn Sr O Sn O Sr Sn O O O O Sr O O O Sr O O", "tags": "01101110110101000101001000100111001000011100110111111101000100000100111121112212122111121122111111222112222212221121222222121221111122122212111111111111111111111111", "positions_angstrom": [[2.528, 2.356, 7.647], [3.646, 0.226, 11.608], [9.448, 0.22, 10.682], [9.384, 2.866, 5.374], [2.65, 2.7, 12.129], [0.902, 6.595, 11.281], [6.654, 10.358, 12.186], [5.701, 1.542, 8.032], [4.165, 2.28, 10.088], [2.333, 8.614, 9.407], [9.777, 0.232, 5.644], [2.898, 8.098, 10.888], [1.121, 2.605, 8.421], [9.449, 0.813, 12.176], [4.651, 5.591, 5.104], [5.046, 5.304, 8.258], [5.757, 1.38, 6.419], [9.834, 9.442, 9.681], [10.267, 6.33, 7.46], [8.179, 1.827, 12.486], [6.161, 8.542, 7.762], [0.676, 4.146, 8.264], [4.382, 6.927, 15.019], [8.3, 8.687, 6.092], [2.06, 7.514, 8.245], [2.782, 2.344, 6.028], [3.547, 9.416, 16.225], [6.246, 7.569, 5.319], [6.214, 5.723, 7.227], [9.123, 8.162, 10.25], [1.012, 9.474, 9.673], [10.135, 5.571, 11.264], [2.756, 3.814, 5.34], [6.211, 10.37, 5.945], [6.76, 1.957, 10.337], [10.495, 1.789, 7.579], [9.468, 9.701, 8.098], [2.093, 6.323, 5.935], [4.251, 1.66, 5.806], [3.73, 9.212, 8.778], [1.192, 2.232, 9.972], [5.82, 8.744, 10.28], [6.706, 8.83, 6.265], [8.045, 3.649, 5.96], [10.433, 0.258, 14.816], [5.32, 2.113, 12.471], [3.29, 5.213, 5.923], [1.493, 0.598, 14.417], [0.216, 1.812, 12.383], [4.856, 6.677, 9.127], [3.928, 1.808, 11.63], [5.68, 4.094, 9.124], [3.257, 6.27, 12.682], [8.918, 5.961, 12.18], [1.117, 7.121, 6.974], [6.708, 1.439, 11.893], [1.428, 1.684, 5.379], [7.371, 4.934, 5.132], [9.78, 4.975, 8.226], [1.162, 2.753, 11.488], [6.162, 5.963, 5.621], [6.855, 2.518, 5.984], [9.676, 9.382, 6.527], [8.59, 4.231, 7.4], [10.389, 1.69, 5.948], [5.084, 8.33, 8.929], [3.717, 4.89, 7.453], [0.492, 8.458, 6.282], [4.701, 6.396, 13.453], [9.406, 5.282, 9.774], [5.581, 2.459, 9.353], [2.117, 7.276, 12.094], [3.56, 9.126, 23.896], [3.561, 4.453, 18.389], [1.659, 0.177, 18.154], [3.62, 8.213, 19.945], [1.811, 2.725, 23.466], [1.811, 7.974, 23.463], [0.285, 4.268, 18.58], [7.062, 6.685, 23.832], [3.984, 4.188, 16.468], [3.56, 5.31, 22.365], [5.311, 7.974, 23.464], [5.44, 5.003, 13.802], [9.074, 10.482, 18.061], [8.726, 5.114, 18.621], [9.493, 6.035, 14.831], [0.064, 0.061, 22.365], [0.015, 8.079, 19.757], [1.848, 5.59, 18.237], [0.058, 3.876, 23.889], [5.31, 9.441, 22.076], [1.594, 1.387, 19.713], [5.454, 1.312, 19.649], [5.38, 7.072, 19.664], [0.073, 9.111, 17.868], [6.842, 4.197, 18.713], [5.034, 8.175, 17.867], [0.062, 6.686, 23.832], [3.562, 1.436, 23.838], [1.811, 4.19, 22.074], [8.707, 5.841, 16.538], [3.487, 9.546, 18.342], [8.813, 9.445, 22.072], [1.813, 1.463, 21.884], [8.814, 6.716, 21.878], [8.811, 2.723, 23.458], [0.062, 9.128, 23.89], [8.818, 1.049, 19.702], [7.058, 3.874, 23.885], [5.308, 1.462, 21.878], [7.062, 1.435, 23.829], [8.852, 6.906, 19.729], [1.864, 7.003, 19.725], [5.311, 6.713, 21.88], [0.077, 0.168, 20.315], [5.309, 2.724, 23.459], [8.81, 4.193, 22.071], [8.816, 1.465, 21.876], [0.06, 5.31, 22.364], [1.813, 6.712, 21.88], [7.061, 0.058, 22.363], [7.368, 2.25, 18.807], [3.561, 3.877, 23.891], [6.924, 9.536, 15.316], [7.06, 5.31, 22.363], [3.561, 0.059, 22.369], [0.166, 5.538, 20.227], [4.313, 9.288, 13.842], [5.713, 7.371, 12.589], [3.596, 5.627, 20.158], [3.518, 0.496, 20.106], [1.814, 9.438, 22.072], [8.812, 7.976, 23.46], [5.082, 0.406, 17.986], [3.561, 6.685, 23.835], [0.061, 1.435, 23.835], [5.308, 4.191, 22.069], [1.903, 8.191, 18.04], [7.061, 9.126, 23.889], [7.038, 0.222, 20.303], [5.02, 3.232, 19.241], [10.179, 4.318, 16.721], [9.314, 7.453, 17.606], [5.441, 8.47, 15.922], [5.411, 5.613, 18.141], [4.998, 9.283, 12.011], [7.316, 6.712, 10.556], [6.864, 6.764, 15.876], [5.528, 5.202, 15.834], [7.177, 7.911, 19.69], [7.453, 1.051, 16.458], [2.49, 9.424, 14.582], [0.125, 9.421, 15.761], [10.234, 2.528, 19.438], [9.642, 10.221, 13.39], [9.61, 1.519, 15.316], [8.468, 7.938, 13.852], [2.113, 3.089, 18.775], [1.569, 8.224, 13.282], [7.152, 4.206, 16.61], [10.301, 3.758, 14.42], [0.444, 4.191, 11.713], [6.904, 5.432, 20.293]]}, "structure_after_r2SCAN": {"cell_angstrom": [10.5, 10.5, 29.0], "elements": "O O O O O O O O O Si O O Si Si O Si Si Si O O O O O O O Si O O O O O Si O O O O O O O O O O Si Si Si O Si O O O Si O O O Si Si O O Si Si Si O Si O Si Si O O Si O Si Si O Hf O O Hf Hf Hf O O Hf Hf O O O O Hf O O O O Hf Hf Hf Hf Hf O O O O Hf Hf O O O Hf O Hf O O O Hf Hf O O Hf O O Hf O Hf O O O Hf Hf O O O O O O Hf O O O O O O O O O O Sn O Sn Sr O Sn O Sr Sn O O O O Sr O O O Sr O O", "tags": "01101110110101000101001000100111001000011100110111111101000100000100111121112212122111121122111111222112222212221121222222121221111122122212111111111111111111111111", "positions_angstrom": [[2.528, 2.356, 7.647], [3.698, 0.135, 11.493], [9.361, 0.078, 10.664], [9.384, 2.866, 5.374], [2.59, 2.534, 12.138], [0.994, 6.256, 11.145], [6.615, 10.29, 12.23], [5.701, 1.542, 8.032], [4.148, 2.29, 10.094], [2.338, 8.598, 9.419], [9.777, 0.232, 5.644], [2.84, 8.002, 10.879], [1.121, 2.605, 8.421], [9.388, 0.589, 12.185], [4.651, 5.591, 5.104], [5.046, 5.304, 8.258], [5.757, 1.38, 6.419], [9.861, 9.369, 9.651], [10.267, 6.33, 7.46], [8.184, 1.7, 12.484], [6.161, 8.542, 7.762], [0.676, 4.146, 8.264], [4.147, 6.698, 14.932], [8.3, 8.687, 6.092], [2.06, 7.514, 8.245], [2.782, 2.344, 6.028], [3.238, 8.891, 16.269], [6.246, 7.569, 5.319], [6.214, 5.723, 7.227], [9.238, 8.008, 10.11], [1.034, 9.491, 9.656], [10.127, 5.39, 11.272], [2.756, 3.814, 5.34], [6.211, 10.37, 5.945], [6.736, 1.919, 10.358], [10.495, 1.789, 7.579], [9.468, 9.701, 8.098], [2.093, 6.323, 5.935], [4.251, 1.66, 5.806], [3.746, 9.195, 8.814], [1.142, 2.178, 9.962], [5.832, 8.669, 10.322], [6.706, 8.83, 6.265], [8.045, 3.649, 5.96], [10.108, -0.216, 14.87], [5.287, 2.033, 12.47], [3.29, 5.213, 5.923], [1.203, 0.082, 14.634], [0.231, 1.498, 12.397], [4.854, 6.667, 9.125], [3.909, 1.72, 11.606], [5.678, 4.079, 9.109], [3.33, 6.041, 12.488], [8.98, 5.956, 12.18], [1.117, 7.121, 6.974], [6.683, 1.365, 11.904], [1.428, 1.684, 5.379], [7.371, 4.934, 5.132], [9.78, 4.975, 8.226], [1.088, 2.556, 11.525], [6.162, 5.963, 5.621], [6.855, 2.518, 5.984], [9.676, 9.382, 6.527], [8.59, 4.231, 7.4], [10.389, 1.69, 5.948], [5.1, 8.314, 8.95], [3.717, 4.89, 7.453], [0.492, 8.458, 6.282], [4.666, 6.194, 13.428], [9.372, 5.157, 9.783], [5.57, 2.449, 9.364], [2.133, 7.012, 11.992], [3.084, 8.566, 23.93], [3.078, 3.923, 18.373], [1.188, -0.377, 18.179], [3.116, 7.652, 19.995], [1.335, 2.166, 23.499], [1.335, 7.415, 23.497], [-0.177, 3.703, 18.632], [6.587, 6.125, 23.866], [3.489, 3.831, 16.392], [3.084, 4.751, 22.399], [4.835, 7.414, 23.498], [5.326, 4.774, 13.826], [8.631, 9.952, 18.106], [8.252, 4.553, 18.66], [9.002, 5.443, 14.858], [-0.412, -0.499, 22.398], [-0.455, 7.535, 19.765], [1.363, 5.042, 18.251], [-0.417, 3.316, 23.923], [4.834, 8.881, 22.11], [1.123, 0.837, 19.744], [4.989, 0.761, 19.674], [4.904, 6.493, 19.739], [-0.392, 8.559, 17.876], [6.353, 3.649, 18.726], [4.575, 7.618, 17.983], [-0.414, 6.127, 23.866], [3.086, 0.876, 23.872], [1.336, 3.63, 22.108], [8.267, 5.247, 16.587], [3.007, 8.994, 18.4], [8.337, 8.885, 22.106], [1.337, 0.903, 21.918], [8.338, 6.156, 21.912], [8.335, 2.164, 23.492], [-0.414, 8.568, 23.923], [8.358, 0.497, 19.761], [6.582, 3.314, 23.919], [4.832, 0.902, 21.912], [6.586, 0.875, 23.863], [8.393, 6.342, 19.766], [1.384, 6.451, 19.748], [4.835, 6.153, 21.914], [-0.384, -0.387, 20.348], [4.833, 2.164, 23.493], [8.334, 3.633, 22.104], [8.34, 0.905, 21.91], [-0.416, 4.75, 22.397], [1.338, 6.152, 21.914], [6.585, -0.502, 22.397], [6.922, 1.719, 18.852], [3.085, 3.317, 23.925], [6.628, 9.086, 15.432], [6.584, 4.75, 22.397], [3.085, -0.501, 22.403], [-0.306, 4.986, 20.26], [4.163, 9.241, 13.811], [5.697, 7.236, 12.662], [3.122, 5.051, 20.162], [3.05, -0.058, 20.122], [1.338, 8.879, 22.106], [8.336, 7.417, 23.494], [4.651, -0.193, 18.039], [3.085, 6.125, 23.869], [-0.415, 0.875, 23.869], [4.832, 3.631, 22.103], [1.442, 7.635, 18.033], [6.586, 8.566, 23.923], [6.571, -0.321, 20.333], [4.536, 2.663, 19.173], [9.717, 3.727, 16.771], [8.889, 6.88, 17.609], [5.2, 8.036, 16.154], [4.927, 5.071, 18.166], [4.986, 9.181, 12.059], [7.386, 6.695, 10.576], [6.457, 6.303, 16.097], [5.094, 4.8, 15.859], [6.712, 7.325, 19.734], [7.164, 0.647, 16.491], [2.383, 9.041, 14.539], [-0.51, 8.916, 15.752], [9.783, 1.974, 19.502], [9.469, 9.915, 13.324], [9.302, 1.072, 15.336], [8.303, 7.592, 14.101], [1.651, 2.536, 18.777], [1.508, 7.815, 13.251], [6.658, 3.678, 16.616], [9.991, 3.284, 14.464], [0.26, 3.937, 11.792], [6.407, 4.845, 20.323]]}, "run_times": ["melt and quench of 2 cells with the learned potential PET-MAD, 64 runs (164 atoms): 2,154 to 6,388 s each on 4 vCPUs (AMD EPYC, Intel Xeon).", "r²SCAN relaxation, 127 runs (164 atoms): 113 to 1,072 s each on 16 vCPUs (AMD EPYC, Intel Xeon).", "HSE06 single point, 3 runs (164 atoms): 432 to 1,224 s each on 16 vCPUs (AMD EPYC, Intel Xeon)."]}